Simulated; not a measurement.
{"series": "Ions by the loss of Me from SnMeₙEt, in the gas", "what_changes": "the number of Me ligands, n", "about": "These values are gathered from the members' own records, and the series may have further members that aren't given here. A pair of members is compared in the methods that have both. The methods disagree on it if two put it in opposite orders, each by more than any stated margin, and it's otherwise too close to tell if one is within that margin. Signs are counted likewise. A percentage is null where the mean size is within the margin. Agreement between methods doesn't show that they're right.", "quantities": [{"quantity": "the threshold at 0 K of dissociative attachment, with the electron on what is lost, in eV", "methods_and_checks": ["A threshold is the least energy that an electron has to bring for the parts at rest, with no barrier or resonance calculated, and a negative one means that the step gives out energy. Single points in PySCF, in a triple-zeta basis with diffuse functions (quadruple zeta for CCSD(T)), on ωB97X-D3(BJ) structures, with a shared spin–orbit shift and, unless the value is vertical, zero-point energy. A member may never have been made. Each ion has the lowest form that any start reached. Other isomers weren't searched for, and may lie lower. Thresholds of attachment aren't checked against measurements."], "members": [{"member": "e⁻ + SnMeEt → SnEt + CH3⁻", "ωB97M-V": 2.33, "PBE0-D3(BJ)": 2.38, "r²SCAN-D4": 2.3, "B2GP-PLYP-D3(BJ)": 2.37, "CCSD(T)": 2.32}, {"member": "e⁻ + SnMe2Et → SnMeEt + CH3⁻", "ωB97M-V": 1.63, "PBE0-D3(BJ)": 1.77, "r²SCAN-D4": 1.75, "B2GP-PLYP-D3(BJ)": 1.64, "CCSD(T)": 1.6}, {"member": "e⁻ + SnMe3Et → SnMe2Et + CH3⁻", "ωB97M-V": 2.93, "PBE0-D3(BJ)": 2.96, "r²SCAN-D4": 2.81, "B2GP-PLYP-D3(BJ)": 2.96, "CCSD(T)": 2.95}], "agreement": {"margin": 0.05, "all methods": {"on_each_member's_sign": {"agree": 3, "disagree": 0}, "on_each_pair's_order": {"agree": 3, "disagree": 0}}, "PBE0-D3(BJ) against ωB97M-V": {"on_each_member's_sign": {"agree": 3, "disagree": 0}, "on_each_pair's_order": {"agree": 3, "disagree": 0}, "mean_difference": 0.0733, "mean_absolute_difference_as_percent_of_the_mean_size": 3.2, "mean_absolute_difference_in_changes_between_members_as_percent_of_their_mean_size": 8.5}, "r²SCAN-D4 against ωB97M-V": {"on_each_member's_sign": {"agree": 3, "disagree": 0}, "on_each_pair's_order": {"agree": 3, "disagree": 0}, "mean_difference": -0.01, "mean_absolute_difference_as_percent_of_the_mean_size": 3.9, "mean_absolute_difference_in_changes_between_members_as_percent_of_their_mean_size": 18.5}, "B2GP-PLYP-D3(BJ) against ωB97M-V": {"on_each_member's_sign": {"agree": 3, "disagree": 0}, "on_each_pair's_order": {"agree": 3, "disagree": 0}, "mean_difference": 0.0267, "mean_absolute_difference_as_percent_of_the_mean_size": 1.2, "mean_absolute_difference_in_changes_between_members_as_percent_of_their_mean_size": 2.3}, "CCSD(T) against ωB97M-V": {"on_each_member's_sign": {"agree": 3, "disagree": 0}, "on_each_pair's_order": {"agree": 3, "disagree": 0}, "mean_difference": -0.00667, "mean_absolute_difference_as_percent_of_the_mean_size": 0.9, "mean_absolute_difference_in_changes_between_members_as_percent_of_their_mean_size": 3.8}}}, {"quantity": "the threshold at 0 K of dissociative ionisation, in eV", "methods_and_checks": ["A threshold is the least energy that an electron has to bring for the parts at rest, with no barrier or resonance calculated, and a negative one means that the step gives out energy. Single points in PySCF, in a triple-zeta basis with diffuse functions (quadruple zeta for CCSD(T)), on ωB97X-D3(BJ) structures, with a shared spin–orbit shift and, unless the value is vertical, zero-point energy. A member may never have been made. Each ion has the lowest form that any start reached. Other isomers weren't searched for, and may lie lower. The check that follows covers only the members that are marked as within it. On 16 measured thresholds of dissociative ionisation (of halomethanes, three hydrides and three carbonyls), ωB97M-V is off by a mean of 0.25 eV (2.1%), which passes the limit of 3% that was set beforehand, as do its trends."], "members": [{"member": "e⁻ + SnMeEt → SnEt⁺ + CH3 + 2 e⁻", "ωB97M-V": 9.04, "PBE0-D3(BJ)": 9.01, "r²SCAN-D4": 8.96, "B2GP-PLYP-D3(BJ)": 8.97, "CCSD(T)": 9.08}, {"member": "e⁻ + SnMe2Et → SnMeEt⁺ + CH3 + 2 e⁻", "ωB97M-V": 9.18, "PBE0-D3(BJ)": 9.09, "r²SCAN-D4": 8.98, "B2GP-PLYP-D3(BJ)": 9.08, "CCSD(T)": 9.26}, {"member": "e⁻ + SnMe3Et → SnMe2Et⁺ + CH3 + 2 e⁻", "ωB97M-V": 9.22, "PBE0-D3(BJ)": 9.1, "r²SCAN-D4": 9.01, "B2GP-PLYP-D3(BJ)": 9.13, "CCSD(T)": 9.29}], "agreement": {"margin": 0.05, "all methods": {"on_each_member's_sign": {"agree": 3, "disagree": 0}, "on_each_pair's_order": {"agree": 0, "disagree": 0, "too_close_to_tell": 3}}, "PBE0-D3(BJ) against ωB97M-V": {"on_each_member's_sign": {"agree": 3, "disagree": 0}, "on_each_pair's_order": {"agree": 2, "disagree": 0, "too_close_to_tell": 1}, "mean_difference": -0.08, "mean_absolute_difference_as_percent_of_the_mean_size": 0.9, "mean_absolute_difference_in_changes_between_members_as_percent_of_their_mean_size": 50.0}, "r²SCAN-D4 against ωB97M-V": {"on_each_member's_sign": {"agree": 3, "disagree": 0}, "on_each_pair's_order": {"agree": 0, "disagree": 0, "too_close_to_tell": 3}, "mean_difference": -0.163, "mean_absolute_difference_as_percent_of_the_mean_size": 1.8, "mean_absolute_difference_in_changes_between_members_as_percent_of_their_mean_size": 72.2}, "B2GP-PLYP-D3(BJ) against ωB97M-V": {"on_each_member's_sign": {"agree": 3, "disagree": 0}, "on_each_pair's_order": {"agree": 2, "disagree": 0, "too_close_to_tell": 1}, "mean_difference": -0.0867, "mean_absolute_difference_as_percent_of_the_mean_size": 0.9, "mean_absolute_difference_in_changes_between_members_as_percent_of_their_mean_size": 16.7}, "CCSD(T) against ωB97M-V": {"on_each_member's_sign": {"agree": 3, "disagree": 0}, "on_each_pair's_order": {"agree": 2, "disagree": 0, "too_close_to_tell": 1}, "mean_difference": 0.0633, "mean_absolute_difference_as_percent_of_the_mean_size": 0.7, "mean_absolute_difference_in_changes_between_members_as_percent_of_their_mean_size": 22.2}}}, {"quantity": "the threshold at 0 K of dissociative attachment, with the electron on what remains, in eV", "methods_and_checks": ["A threshold is the least energy that an electron has to bring for the parts at rest, with no barrier or resonance calculated, and a negative one means that the step gives out energy. Single points in PySCF, in a triple-zeta basis with diffuse functions (quadruple zeta for CCSD(T)), on ωB97X-D3(BJ) structures, with a shared spin–orbit shift and, unless the value is vertical, zero-point energy. A member may never have been made. Each ion has the lowest form that any start reached. Other isomers weren't searched for, and may lie lower. Thresholds of attachment aren't checked against measurements."], "members": [{"member": "e⁻ + SnMeEt → SnEt⁻ + CH3", "ωB97M-V": 1.51, "PBE0-D3(BJ)": 1.32, "r²SCAN-D4": 1.07, "B2GP-PLYP-D3(BJ)": 1.43, "CCSD(T)": 1.4}, {"member": "e⁻ + SnMe2Et → SnMeEt⁻ + CH3", "ωB97M-V": 0.93, "PBE0-D3(BJ)": 0.88, "r²SCAN-D4": 0.7, "B2GP-PLYP-D3(BJ)": 0.84, "CCSD(T)": 0.85}, {"member": "e⁻ + SnMe3Et → SnMe2Et⁻ + CH3", "ωB97M-V": 1.41, "PBE0-D3(BJ)": 1.39, "r²SCAN-D4": 1.15, "B2GP-PLYP-D3(BJ)": 1.34, "CCSD(T)": 1.35}], "agreement": {"margin": 0.05, "all methods": {"on_each_member's_sign": {"agree": 3, "disagree": 0}, "on_each_pair's_order": {"agree": 2, "disagree": 1}}, "PBE0-D3(BJ) against ωB97M-V": {"on_each_member's_sign": {"agree": 3, "disagree": 0}, "on_each_pair's_order": {"agree": 2, "disagree": 1}, "mean_difference": -0.0867, "mean_absolute_difference_as_percent_of_the_mean_size": 6.8, "mean_absolute_difference_in_changes_between_members_as_percent_of_their_mean_size": 29.3}, "r²SCAN-D4 against ωB97M-V": {"on_each_member's_sign": {"agree": 3, "disagree": 0}, "on_each_pair's_order": {"agree": 2, "disagree": 1}, "mean_difference": -0.31, "mean_absolute_difference_as_percent_of_the_mean_size": 24.2, "mean_absolute_difference_in_changes_between_members_as_percent_of_their_mean_size": 36.2}, "B2GP-PLYP-D3(BJ) against ωB97M-V": {"on_each_member's_sign": {"agree": 3, "disagree": 0}, "on_each_pair's_order": {"agree": 3, "disagree": 0}, "mean_difference": -0.08, "mean_absolute_difference_as_percent_of_the_mean_size": 6.2, "mean_absolute_difference_in_changes_between_members_as_percent_of_their_mean_size": 3.4}, "CCSD(T) against ωB97M-V": {"on_each_member's_sign": {"agree": 3, "disagree": 0}, "on_each_pair's_order": {"agree": 2, "disagree": 0, "too_close_to_tell": 1}, "mean_difference": -0.0833, "mean_absolute_difference_as_percent_of_the_mean_size": 6.5, "mean_absolute_difference_in_changes_between_members_as_percent_of_their_mean_size": 8.6}}}]}